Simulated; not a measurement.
{"formula": "V6ZnAl5", "space_group": "Immm", "property": "orbital make-up of the electronic states", "method": {"name": "r²SCAN, with Löwdin's projections of the states", "program": "our DFT code", "known_error": "In our tests on 61 crystals, our DFT code and VASP agreed within 0.05 eV on a centre and 1 point on a share nine times in ten, but another choice of orbitals often changes a share by 10 to 60% of itself, and typically moves a centre by 0.1 eV, or by 0.3 for an early metal's d and 0.7 for a metal's p."}, "notes": ["Our DFT code projects the states on free atoms' orbitals, made orthogonal by Löwdin's method, and our own script averages over energy, so counts and shares are approximate.", "A shell's centre is the mean energy of the middle 80% of its filled states, over all its element's atoms, and its marks are the means around their 10% and 90% points. Its count includes its share of the bonds, so a formally empty shell has one too.", "In our tests against measurement (in arXiv:1505.05245 and arXiv:2007.11150), r²SCAN put the d states of Zn and Cd 1.6 to 3.2 eV too high.", "Energies are from the Fermi level, and states are counted down to −17 eV. A shell may have gaps between its marks, so its centre is a mean and needn't be a level. Weight in a distant band can pull a mark far out, and the centre too.", "Densities of states are of both spins, and are converged to about 5%, except beside narrow peaks and in dips. Those at the Fermi level are averaged over about 0.1 eV, so beside a steep edge they take in its tail.", "The rest of the states lies in shells that aren't named, such as most elements' outer s, or in no orbital, as between the atoms. Most metals' empty p shells aren't projected on, so their neighbours' counts and shares take in part of that weight.", "The remaining notes are on the crystal's structure and ground state.", "r²SCAN can give a metal moments that are too large, or that the real one lacks, and can choose the wrong order.", "r²SCAN's large moments on V made several metals' volumes over 5% too large in our tests."], "structure": {"cell": {"a": 4.102, "b": 8.071, "c": 10.557}, "sites": [["V", "4g", 0, 0.2595, 0], ["V", "8l", 0, 0.2458, 0.332], ["Zn", "2b", 0, 0.5, 0.5], ["Al", "2c", 0.5, 0.5, 0], ["Al", "4i", 0, 0, 0.1581], ["Al", "4j", 0.5, 0, 0.3287]], "relaxed_in": "r²SCAN", "starting_structure": "a calculated one from the Alexandria database"}, "values": {"filled_shells": {"V 3d": {"electrons_per_atom": 4.0, "centre_eV": -1.96, "lower_mark_eV": -4.0, "upper_mark_eV": -0.8}, "Zn 3d": {"electrons_per_atom": 9.9, "centre_eV": -7.91, "lower_mark_eV": -8.1, "upper_mark_eV": -7.7}, "Al 3p": {"electrons_per_atom": 2.5, "centre_eV": -3.82, "lower_mark_eV": -7.5, "upper_mark_eV": -1.6}}, "states_at_the_fermi_level_per_eV_per_atom": 0.26, "mean_states_per_eV_per_atom_in_ranges_from_the_fermi_level": {"−1.5 to 0 eV": 0.52, "−0.3 to 0 eV": 0.22, "0 to 0.3 eV": 0.33, "0 to 1.5 eV": 0.95}, "shares_at_the_fermi_level_percent": {"V 3d": 69, "Al 3p": 15, "the rest": 15}, "states_at_the_fermi_level_per_eV_per_atom_of_its_element": {"V 3d": 0.37, "Zn 3d": 0.009, "Al 3p": 0.097}}, "ground_state": {"method": "r²SCAN", "program": "our DFT code", "energy_above_hull_meV_per_atom": 10, "magnetic_order": "antiferromagnetic"}, "notes_on_the_results": {"notes": ["Within 1.5 eV of the Fermi level the density of states, per eV and atom and averaged over about 0.1 eV, is highest (1.48) at +0.80 eV. Within 1.5 eV of the Fermi level it is lowest (0.21) at −0.15 eV."]}, "run_times": {"this_property": ["Our DFT code, r²SCAN single point with density of states (12 atoms, 10×10×10 k-mesh, 18×18×18 k-mesh for the density of states, spin-polarised): 4.4 min on 16 vCPUs (AMD EPYC)."]}}